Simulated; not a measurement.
{"formula": "SrGeS2", "space_group": "Pm", "property": "band gap under pressure", "method": {"name": "r²SCAN, from cells of slightly less and more volume with the shape and atoms relaxed, at 0 K", "program": "dft", "known_error": "In our tests of r²SCAN on nine mostly stiff crystals without moments, the gap's dE/d ln V was on average 1.0 eV from the measured one and its dE/dP 7 meV per GPa, though a soft crystal's error per GPa can be many times that."}, "caution": "Some of these results are doubtful; see the notes after them.", "values": {"gap_slope_with_pressure_meV_per_GPa": -11.5, "gap_slope_with_log_volume_eV": 0.54, "least_direct_gap_slope_with_log_volume_eV": 0.44, "hydrostatic_bulk_modulus_GPa": 47.1}, "structure": {"cell": {"a": 4.174, "b": 4.06, "c": 5.79, "beta": 106.62}, "sites": [["Sr", "1a", 0, 0, 0], ["Ge", "1b", 0.369, 0.5, 0.4667], ["S", "1a", 0.7091, 0, 0.4406], ["S", "1b", 0.4555, 0.5, 0.873]], "relaxed_in": "r²SCAN", "starting_structure": "a calculated one from the Alexandria database"}, "ground_state": {"method": "r²SCAN", "program": "dft", "energy_above_hull_meV_per_atom": 68, "band_gap_eV": 1.09, "magnetic_order": "none"}, "notes_on_the_results": {"notes": ["With 2% less and more volume (steps of 0.02 in ln V), and the shape and atoms relaxed, the pressure changes by +0.98 and −0.90 GPa, which is a bulk modulus of 47.1 GPa. Each 1% of volume changes a by 0.37%, b by 0.30% and c by 0.27%, and the angles too.", "The r²SCAN gap changes by −8 meV when squeezed and by +13 meV when stretched, so dE/d ln V is 0.54 eV and dE/dP is −11.5 meV per GPa. The two sides differ, so that slope is rough.", "The least direct gap changes by −8 meV when squeezed and by +10 meV when stretched, so its dE/d ln V is 0.44 eV and its dE/dP is −9.4 meV per GPa.", "A slope of under 1 eV in the volume is within the method's error, so even its sign is unsure.", "The remaining notes are on the crystal's structure and ground state.", "At its size, the gap in r²SCAN is typically 20 to 40% too narrow, by our tests, and can be under half the real one."]}, "run_times": {"this_property": ["r²SCAN relaxation in a fixed cell, 7 runs (4 atoms, 420 k-points): from 7 s (3 steps) to 22 s (5 steps) on 16 vCPUs, summing to 86 s.", "r²SCAN single point with band energies, 3 runs (4 atoms, bands at 101 k-points): from 8 s (90 k-points) to 10 s (96 k-points) on 4 vCPUs (AMD EPYC), summing to 27 s.", "Together these used 25 vCPU-minutes."]}}